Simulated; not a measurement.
{"material": "amorphous Si₅₈N₃₃O₉ at 2.595 g/cm³", "nominal_atomic_percent": {"N": 33.0, "O": 9.0, "Si": 58.0}, "how_its_cells_were_made": "Learned potentials (NEPs) cooled 6 melts of about 100 atoms (starting temperature 3400 to 4100 K) at 6.3 to 24 K/ps, at the stated density. Of several coolings of each, the amorphous one of lowest energy was annealed by the learned potential PET-MAD. The amorphous ones were 6 from NEP89. VASP, in r²SCAN+rVV10 without spin, then relaxed each glass's atoms at 0 K. Springs hindered gas molecules from forming while it was hot. The density is an input. So fast a quench leaves far more dangling bonds than a real film has, and the composition may really crystallise or unmix.", "cell": "Number 2 of 6. One cell's values scatter about the glass's.", "atoms_in_the_cell": {"N": 34, "O": 9, "Si": 59}, "structure": {"method": "A learned potential's quench, last relaxed in r²SCAN+rVV10 by our DFT code.", "cubic_cell_side_angstrom": 11.337, "positions_angstrom": {"N": [[0.11, 6.16, 4.99], [11.09, 8.42, 3.55], [0.29, 6.23, 1.83], [0.8, 10.95, 3.12], [2.35, 10.08, 7.65], [2.24, 5.6, 3.15], [4.29, 6.39, 4.77], [4.87, 8.27, 0.77], [0.24, 8.83, 6.24], [7.72, 5.64, 7.19], [2.37, 9.55, 4.78], [2.55, 7.49, 6.97], [6.76, 7.12, 3.16], [6.86, 7.77, 8.57], [2.73, 6.36, 0.34], [0.43, 7.61, 9.02], [7.58, 7.77, 11.25], [6.4, 7.76, 5.76], [3.82, 10.73, 1.45], [9.19, 7.59, 5.67], [3.21, 8.28, 9.65], [4.13, 3.52, 3.92], [4.95, 9.51, 7.69], [2.39, 3.57, 10.68], [0.25, 5.32, 10.39], [5.2, 6.24, 10.2], [4.21, 10.79, 9.96], [4.9, 6.01, 7.45], [7.2, 9.81, 1.86], [4.17, 0.56, 3.89], [2.68, 5.72, 9.07], [4.76, 9.02, 3.55], [2.29, 8.43, 2.19], [2.71, 4.84, 5.95]], "O": [[10.1, 4.14, 1.05], [6.6, 2.78, 3.96], [9.78, 10.79, 1.86], [11.12, 1.77, 1.8], [0.04, 3.92, 3.36], [7.89, 0.58, 3.34], [8.08, 0.89, 0.63], [8.45, 2.11, 5.57], [9.07, 2.86, 3.08]], "Si": [[5.46, 7.55, 4.31], [8.19, 2.74, 9.09], [3.34, 5.0, 4.31], [4.43, 2.85, 8.76], [1.41, 0.2, 7.46], [3.93, 9.06, 1.99], [8.38, 5.22, 8.81], [4.54, 0.7, 2.26], [3.16, 11.32, 11.23], [0.9, 10.73, 11.0], [3.65, 9.69, 8.76], [7.75, 8.66, 3.09], [5.97, 10.76, 10.23], [0.21, 0.38, 4.64], [10.43, 3.15, 2.29], [8.26, 5.9, 3.43], [6.48, 9.06, 0.46], [10.0, 1.43, 8.42], [5.65, 3.78, 3.07], [8.21, 11.22, 1.89], [10.86, 10.42, 6.56], [6.41, 6.8, 7.2], [4.41, 5.29, 8.94], [10.82, 7.77, 5.14], [5.26, 1.73, 6.83], [4.02, 7.32, 10.9], [3.95, 2.04, 4.9], [1.94, 8.97, 6.36], [2.08, 2.94, 8.93], [10.98, 5.19, 6.46], [0.56, 5.46, 3.44], [9.78, 7.78, 2.51], [5.25, 10.72, 6.48], [11.27, 0.13, 1.71], [1.5, 3.82, 6.74], [6.55, 9.45, 8.39], [10.9, 8.88, 9.91], [2.14, 7.33, 8.67], [1.8, 1.75, 5.74], [5.42, 2.51, 1.09], [6.9, 6.74, 9.98], [6.55, 5.6, 1.89], [7.63, 1.67, 6.96], [9.56, 10.43, 8.47], [7.68, 10.6, 6.77], [7.86, 8.73, 5.43], [1.99, 6.73, 1.83], [10.89, 6.04, 8.89], [9.37, 7.62, 0.17], [1.28, 9.29, 3.37], [8.79, 5.84, 5.84], [3.64, 2.38, 10.96], [3.6, 6.27, 6.37], [6.97, 1.51, 10.89], [10.64, 5.59, 0.49], [1.98, 5.21, 10.58], [4.0, 10.24, 4.61], [8.03, 2.06, 4.01], [0.68, 1.16, 9.43]]}}, "density": {"method": "It's an input.", "g_per_cm3": 2.59}, "pressure": {"method": "The static pressure at that density, in r²SCAN+rVV10 by our DFT code.", "known_error": "It was within 1.5 GPa of VASP's in 19 films. It depends on the quench, and isn't a prediction of a deposited film's stress.", "gpa": -2.2}, "thermal_conductivity": {"method": "Calculated by the harmonic theory of Allen and Feldman, in r²SCAN+rVV10 without spin, by our plane-wave PAW DFT code. That relaxed the cell's atoms again at its volume, to 0.003 eV/Å, and found its force constants by perturbation theory, at 500 eV and the k-point (¼, ¼, ¼). They were interpolated to 4×4×4 wavevectors. The long-ranged forces of the Born charges are left out in this cell, where the filled and empty levels at that k-point, which may be a defect's, lie within 0.5 eV, and the levels there are smeared by 0.05 eV. A mode's diffusivity sums its couplings to the others by the heat flux, and we gave that sum's delta function a Gaussian's standard deviation of 1.4 meV, which is four spacings of the lower half of the modes. The modes have Bose–Einstein statistics, and the structure is frozen at every temperature. Anharmonicity, the long free paths of sound waves, any electrons' heat and a film's interfaces are left out.", "known_error": "It failed its check, and can read far too low. For 17 films of silicon nitride, silicon and carbon at room temperature, it gave a median 0.7 of the measured value, and 0.4 to 1.0 for eight in ten. It told them apart no better than one constant does. Hydrogenated silicon came out at a third of the measured value, and a bulk diamond-like carbon at under a tenth. Three carbon films read 0.8 to 1.5 at room temperature, and 0.4 to 0.9 at 100 K.", "cautions": ["Some of these results are doubtful; see the notes after them."], "at_300_k_w_per_m_k": 0.898, "along_x_y_and_z_at_300_k_w_per_m_k": [0.847, 0.855, 0.991], "by_temperature_w_per_m_k": {"100 K": 0.414, "150 K": 0.616, "200 K": 0.75, "250 K": 0.838, "300 K": 0.898, "400 K": 0.97, "500 K": 1.01, "600 K": 1.03}, "notes_on_the_results": {"cautions": ["In this cell, halving or doubling the Gaussian changes the value at 100 K by 10%."]}}, "run_times": ["r²SCAN+rVV10 relaxation, perturbation theory and Allen–Feldman sums in our DFT code (102 atoms): 695 s on 16 vCPUs (AMD EPYC)."]}